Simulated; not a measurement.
{"formula": "MgMnAsO6", "space_group": "P-31c", "property": "band gap", "method": {"name": "HSE06, without phonons or spin–orbit coupling", "program": "The DFT code, with its own PAW data", "known_error": "In our tests on 44 magnetic insulators of 3d metals, HSE06 missed the measured gap, mostly an edge of absorption, by 0.7 eV on average, and was usually too wide."}, "notes": ["HSE06 can hold up moments and open a false gap in a compound that is really a metal, as many with one d electron or a mixed valence are.", "The remaining notes are on the crystal's structure and ground state.", "r²SCAN+U can choose the wrong magnetic order, or give one to a crystal that really has none."], "caution": "The crystal's structure or ground state is in some doubt; see the notes after the results.", "values": {"band_gap_eV": 0.16, "gap_type": null, "least_direct_gap_eV": null, "sizes_of_the_largest_moments_within_atomic_spheres_μB": {"Mn": 2.69, "O": 0.36}}, "structure": {"cell": {"a": 4.84, "c": 8.797}, "sites": [["Mg", "2b", 0, 0, 0], ["Mn", "2c", "1/3", "2/3", 0.25], ["As", "2d", "2/3", "1/3", 0.25], ["O", "12i", 0.0092, 0.3625, 0.6361]], "relaxed_in": "r²SCAN+U (U = 1.7 eV on Mn)", "starting_structure": "a calculated one from the Alexandria database"}, "ground_state": {"method": "r²SCAN+U", "program": "dft", "energy_above_hull_meV_per_atom": 100, "band_gap_eV": 0.0, "magnetic_order": "ferromagnetic"}, "notes_on_the_results": {"notes": ["By itself the majority spin has a gap of 0.16 eV, and the minority spin one of 3.80.", "The band edges were sought over the whole zone, but the least direct gap wasn't.", "HSE06's state is the lowest that the DFT code found in a search among other orbitals, spin states and valences, in the ground state's cell and magnetic order.", "It lies 3.1 meV per atom below the state that HSE06 reaches without a search, which has no gap.", "Atoms of O whose moments are alike in size in r²SCAN+U, at about 0.14 μB, have from 0.01 to 0.36 μB in it.", "Its electrons have less symmetry than the structure, which wasn't relaxed in that state.", "A distortion would probably widen the gap.", "The search can miss a lower state, and doesn't try orders of the charges or orbitals that need a larger cell.", "The gap is from a k-mesh of 108 points, and is 1% narrower on one of 256.", "The remaining notes are on the crystal's structure and ground state.", "The crystal comes out as a metal with its U, which suits insulators: a U favours moments, and an order of charges or orbitals that would open a gap can be missed."]}, "run_times": {"this_property": ["HSE06 single point (18 atoms, 108 k-points, spin-polarised): 89 s on 16 vCPUs (Intel Xeon).", "HSE06 search for a lower state of the electrons (18 atoms, 108 k-points, spin-polarised): 17 min on 16 vCPUs (Intel Xeon).", "HSE06 single point with a search for the band edges (18 atoms, 108 k-points, spin-polarised): 1.7 min on 16 vCPUs (Intel Xeon).", "HSE06 single point with a search for the band edges, on a denser k-mesh (18 atoms, 256 k-points, spin-polarised): 5.7 min on 16 vCPUs (Intel Xeon).", "Together these used 7.0 vCPU-hours."]}}